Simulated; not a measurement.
{"formula": "Th2Au3Ga", "space_group": "Pmm2", "property": "electric field gradients and quadrupole couplings", "method": {"name": "r²SCAN", "program": "dft", "known_error": "These runs use the DFT code's usual PAW data, as the ground state did."}, "notes": ["The gradients are for atoms at rest. Vzz is the tensor's principal value of largest size. A coupling is the size of eQVzz/h, for the isotope's tabulated quadrupole moment Q (Stone, IAEA, INDC(NDS)-0833, 2021). A site's number counts its element's sites in the structure's order.", "Spin–orbit coupling is left out, which can move the gradients at and beside Th and Au. In our tests it moved some heavy elements' by next to nothing, and Bi's in Bi₂Se₃ by over half.", "We haven't compared a gradient at Th1 and Th2 with measurement, so the known error doesn't cover it.", "The gradients are those of the magnetic state, whose order, uneven filling of the orbitals or slight distortion can give a site a gradient or an asymmetry that the structure's symmetry forbids. Where it makes a site's atoms differ, the largest is given. An NQR line leaves out the hyperfine field of that order, which would split it."], "caution": "Some of these results are doubtful; see the notes after them.", "structure": {"cell": {"a": 3.587, "b": 4.666, "c": 8.124}, "sites": [["Th", "1a", 0, 0, 0], ["Th", "1b", 0, 0.5, 0.4877], ["Au", "1c", 0.5, 0, 0.3322], ["Au", "1c", 0.5, 0, 0.674], ["Au", "1d", 0.5, 0.5, 0.1466], ["Ga", "1d", 0.5, 0.5, 0.8224]], "relaxed_in": "r²SCAN", "starting_structure": "a calculated one from the Alexandria database"}, "values": {"sites": {"Th1": {"Vzz_1e21_V_per_m2": 11.9, "asymmetry": 0.07, "isotope": "229Th", "quadrupole_coupling_size_MHz": 899, "highest_NQR_line_MHz": 269}, "Th2": {"Vzz_1e21_V_per_m2": 16.3, "asymmetry": 0.07, "isotope": "229Th", "quadrupole_coupling_size_MHz": 1223, "highest_NQR_line_MHz": 367}, "Au1": {"Vzz_1e21_V_per_m2": 46.4, "asymmetry": 0.05, "Vzz_axis": "along a", "isotope": "197Au", "quadrupole_coupling_size_MHz": 614, "highest_NQR_line_MHz": 307}, "Au2": {"Vzz_1e21_V_per_m2": 39.2, "asymmetry": 0.05, "Vzz_axis": "along a", "isotope": "197Au", "quadrupole_coupling_size_MHz": 518, "highest_NQR_line_MHz": 259}, "Au3": {"Vzz_1e21_V_per_m2": 41.9, "asymmetry": 0.02, "Vzz_axis": "along a", "isotope": "197Au", "quadrupole_coupling_size_MHz": 555, "highest_NQR_line_MHz": 277}, "Ga": {"Vzz_1e21_V_per_m2": 6.23, "asymmetry": 0.16, "isotope": "69Ga", "quadrupole_coupling_size_MHz": 25.8, "highest_NQR_line_MHz": 12.9}}}, "ground_state": {"method": "r²SCAN", "program": "dft", "energy_above_hull_meV_per_atom": 9, "magnetic_order": "ferromagnetic"}, "notes_on_the_results": {"notes": ["By Löwdin's projections in the DFT code, Au1's d orbitals hold 9.53 electrons, and dxy + dx²−y² − (dxz + dyz)/2 − dz² is −0.03, with z along the axis of Vzz; Au2's d orbitals hold 9.52 electrons, and dxy + dx²−y² − (dxz + dyz)/2 − dz² is −0.07, with z along the axis of Vzz; Au3's d orbitals hold 9.51 electrons, and dxy + dx²−y² − (dxz + dyz)/2 − dz² is −0.04, with z along the axis of Vzz. These counts move charge from anions to cations, so they compare only between sites with like neighbours, and to about 0.03 electron. A positive imbalance makes Vzz more positive, but uneven p orbitals, which aren't counted, often outweigh it.", "The gradient at Au1, Au2 and Au3 is less sure than the known error says. Those of linear gold(I) were 11 to 38% too small, and those of square-planar gold(III) up to 1.9 mm/s off, most of all where the measured one is near zero.", "At Th1, Th2 and Ga, a coarser mesh of k-points may change the gradient by up to a quarter, or by 0.04 × 10²¹ V/m² where it is small.", "The remaining notes are on the crystal's structure and ground state.", "DFT often gives a metal weak moments that the real one lacks, so this one's may not be real."]}, "run_times": {"this_property": ["r²SCAN single point with electric field gradients (6 atoms, 2,912 k-points, spin-polarised): 3.0 min on 16 vCPUs (Intel Xeon).", "r²SCAN single point with electric field gradients on a coarser k-mesh as a check (6 atoms, 1,404 k-points, spin-polarised): 8.1 min on 4 vCPUs (Intel Xeon).", "r²SCAN single point (6 atoms, 660 k-points, spin-polarised): 3.5 min on 4 vCPUs (Intel Xeon).", "Together these used 95 vCPU-minutes."]}}